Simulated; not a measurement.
{"formula": "Sr3Pd2Au3", "space_group": "Cmcm", "property": "plasma frequency and Fermi velocity", "method": {"name": "r²SCAN", "program": "The DFT code and BoltzTraP2 26.3.1", "known_error": "In our tests on 28 metals, its plasma frequencies missed the measured ones by 13% in the median and were mostly too high, most of all in the magnets Fe and FeSn, at 1.7 and 2.6 times the measured."}, "notes": ["BoltzTraP2 interpolated the bands from 652 irreducible k-points. The sums over the Fermi surface are at 300 K, without spin–orbit coupling. The plasma frequency is Drude's, unscreened. All electrons are taken to have one mean free path λ, which isn't calculated. Correlations that make electrons heavier are left out."], "structure": {"cell": {"a": 4.492, "b": 11.298, "c": 16.335}, "sites": [["Sr", "4c", 0, 0.1084, 0.25], ["Sr", "8f", 0, 0.3814, 0.0902], ["Pd", "8f", 0, 0.3178, 0.618], ["Au", "4c", 0, 0.8269, 0.25], ["Au", "8f", 0, 0.0926, 0.0535]], "relaxed_in": "r²SCAN", "starting_structure": "a calculated one from the Alexandria database"}, "values": {"plasma_frequency_eV": 2.99, "rms_fermi_velocity_1e5_m_per_s": 5.26, "resistivity_times_mean_free_path_1e-16_ohm_m2": 31.6, "lowest_plasma_frequency_eV": 2.65, "highest_plasma_frequency_eV": 3.39, "resistivity_times_mean_free_path_along_best_axis_1e-16_ohm_m2": 28.6, "resistivity_times_mean_free_path_along_worst_axis_1e-16_ohm_m2": 37.5}, "ground_state": {"method": "r²SCAN", "program": "dft", "energy_above_hull_meV_per_atom": 26, "magnetic_order": "none"}, "notes_on_the_results": {"notes": ["The plasma frequency is 3.39 eV along c, 2.89 along a and 2.65 along b, with a root mean square of 2.99. On their own k-mesh, these sums have 0.32 states per eV and atom at the Fermi level.", "The resistivity times λ is 28.6 × 10⁻¹⁶ Ω m² along c, 30.0 along a and 37.5 along b, with a harmonic mean of 31.6."]}, "run_times": {"this_property": ["r²SCAN single point with band energies, 7 runs (16 atoms, 120 k-points): from 23 s (bands at 50 k-points) to 2.0 min (bands at 320 k-points) on 16 vCPUs (Intel Xeon), summing to 8.4 min.", "BoltzTraP2, band interpolation and Boltzmann transport, 4 runs (16 atoms, 6 bands): from 3 s (50 irreducible k-points) to 6 s (652 irreducible k-points) on 4 vCPUs (AMD EPYC), summing to 16 s.", "Together these used 2.3 vCPU-hours."]}}